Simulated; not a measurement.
{"material": "amorphous SiO₂/largely crystalline HfO₂ with an oxide layer of 50% Ca and 50% U", "family": "dipole layers between amorphous silica and largely crystalline hafnia", "design": {"dopant": "U", "codopant": "Ca", "share": 50}, "added_cations_1e14_per_cm2": {"Ca": 3.63, "U": 3.63}, "method": "Learned potentials made this structure. NEP89 quenched the two films, and PET-MAD relaxed them, and then, with every mass set to 25 u, melted the middle of the stack at 5000 K, held it at 3200 K for 4.5 ps, cooled it to 1400 K in 9 ps and then to 100 K, and relaxed it. r²SCAN at 500 eV (PAW, Γ point, dipole correction) then relaxed it for up to 12 steps, towards 0.12 eV/Å. Atoms tagged 0 stayed where the potentials put them, and those tagged 2 moved as one body. The undoped stacks' and crystalline oxides' values were calculated beforehand in the DFT code, with the same PAW files. A threshold shift is the vacuum step of a blank, which is the same stack with a layer of HfO₂, less this stack's.", "check_against_measurements": "This method missed its check: for six elements, differences between mean shifts were 0.32 V off, where 0.25 was allowed and predicting no change gives 0.44. That supports a large change's direction, and not its size. The other quantities are unchecked. No measured shift was compared for Ca. No measured shift was compared for U.", "limits": "There is no silicon channel, gate metal or fixed charge, and the layer was put at the interface by hand. The potentials have no explicit long-range electrostatics. PET-MAD's energies favour large dipoles more than r²SCAN's do, so it probably exaggerates differences between layers. The slab's free faces can set its gap. The melt's height is fixed by an assumed volume for each oxide, which the added thickness mostly repeats.", "note": "This is one small glass. Its step scatters from glass to glass by 0.6 to 1.2 V, depending on the layer, so only the mean of many is a prediction. A state's shares are as the DFT code divides it among the atoms, and another division would give other shares.", "zero_of_the_shifts": "The blank only adds HfO₂ to HfO₂, which should shift nothing, yet its vacuum step lies 0.26 ± 0.05 V from that of the stack with no layer, for an unknown cause. So the zero of these shifts is unsure by about that much, and those from the blank were mostly more negative than the measured ones.", "threshold_shift_of_all_cells_V": {"mean": -0.321, "standard_error": 0.074, "cells": 124, "mean_from_the_stack_with_no_layer": -0.041}, "r2SCAN": {"vacuum_step_hafnia_less_silica_eV": -2.451, "slab_gap_eV": 0.769, "highest_filled_state_shares": {"Si": 0.04, "O": 0.95, "Hf": 0.0, "Ca": 0.01, "U": 0.0}, "lowest_empty_state_shares": {"Si": 0.0, "O": 0.14, "Hf": 0.01, "Ca": 0.0, "U": 0.85}, "threshold_shift_V": 0.923, "largest_force_left_eV_per_angstrom": 0.1, "dopants": {"Ca": {"effective_coordination_number": 4.84, "oxygen_bond_angstrom": 2.365, "share_of_its_oxygens_on_Si": 0.42, "share_of_its_oxygens_on_Hf": 0.42}, "U": {"effective_coordination_number": 4.54, "oxygen_bond_angstrom": 2.005, "share_of_its_oxygens_on_Si": 0.25, "share_of_its_oxygens_on_Hf": 0.4}}, "Si_O_Si_bridges": 44, "oxygens_on_one_Si": 9, "O_O_bonds": 0}, "structure_from_the_learned_potentials": {"cell_angstrom": [10.5, 10.5, 30.0], "elements": "Si O O O O O O O O O Si O Si O O Si Si Si O O O O Si O O O O O Si O O Si O O O Si Si O O O O O O O O Si O Si O O Si Si Si O Si Si Si Si O O Si O O Si O O O Si O O Si O O O Hf Hf Hf O O Hf Hf O O O O Hf O O O Hf O O Hf O O O Hf O O Hf Hf Hf O Hf O O O O Hf O Hf O O O Hf Hf O O O O Hf O Hf O Hf O O O O Hf O O O O O O O Hf O O O O Hf Hf O Ca U O U Ca O O O O O O Ca O U O Ca O U O O O O O", "tags": "101111111000101100001001001001001111110001001000101111111000110011000111211211111111222211121212121221211221222221112122212122121222112111211222111111111111111111111111", "positions_angstrom": [[7.309, 4.589, 13.817], [1.604, 3.578, 8.788], [8.971, 1.606, 9.869], [0.285, 2.932, 10.983], [7.865, 5.701, 12.714], [8.063, 9.774, 10.1], [7.096, 0.502, 12.419], [3.154, 7.016, 14.474], [5.521, 9.79, 10.796], [5.848, 6.997, 9.15], [1.526, 3.075, 7.254], [8.261, 9.441, 5.523], [6.985, 1.544, 13.708], [1.726, 1.472, 7.189], [10.011, 5.805, 17.159], [1.759, 7.329, 13.702], [8.939, 3.014, 6.169], [4.393, 4.19, 7.196], [9.164, 0.213, 7.646], [5.529, 4.785, 6.138], [4.297, 1.62, 10.24], [5.599, 0.946, 6.352], [9.341, 0.075, 6.029], [0.469, 6.658, 14.416], [7.541, 5.536, 7.708], [2.897, 3.779, 6.591], [5.118, 4.268, 10.43], [0.413, 10.182, 5.767], [8.28, 0.438, 8.967], [1.972, 6.54, 12.315], [4.138, 5.215, 8.429], [7.196, 8.347, 6.155], [0.889, 5.501, 10.285], [7.331, 8.299, 12.095], [0.645, 0.323, 10.015], [10.253, 1.404, 10.85], [1.548, 9.55, 9.637], [5.668, 6.35, 11.436], [1.435, 9.415, 8.007], [3.192, 10.084, 6.119], [8.231, 4.339, 5.466], [1.61, 8.926, 13.372], [5.116, 2.912, 7.892], [6.744, 0.899, 8.682], [8.086, 6.658, 10.132], [7.1, 5.345, 6.148], [7.702, 2.66, 7.193], [7.386, 6.855, 8.651], [2.976, 9.856, 10.315], [7.171, 6.848, 5.468], [1.305, 3.946, 10.294], [4.834, 5.868, 9.839], [4.184, 3.069, 10.949], [7.336, 3.075, 13.179], [4.393, 0.007, 9.921], [7.25, 6.731, 11.587], [7.033, 9.742, 11.398], [1.708, 10.411, 6.75], [7.702, 8.119, 7.685], [9.097, 1.572, 5.378], [3.967, 2.188, 13.916], [3.364, 3.272, 14.983], [4.488, 10.1, 8.348], [6.295, 1.896, 7.49], [1.143, 8.094, 10.232], [4.43, 2.984, 12.553], [5.653, 8.899, 6.173], [4.717, 10.113, 6.739], [10.487, 3.394, 6.68], [2.706, 3.753, 11.061], [1.863, 6.726, 10.698], [3.419, 6.591, 10.32], [4.809, 6.068, 24.622], [1.356, 6.062, 20.93], [5.432, 6.137, 19.09], [6.248, 9.571, 23.095], [0.048, 2.603, 19.294], [4.222, 0.785, 18.884], [8.141, 7.504, 15.726], [7.984, 0.834, 20.541], [2.748, 7.727, 20.508], [7.187, 5.096, 18.734], [6.568, 2.638, 20.762], [6.559, 6.067, 20.981], [2.368, 6.07, 24.571], [0.998, 2.57, 23.09], [10.06, 9.569, 24.622], [5.133, 0.82, 22.804], [3.878, 2.533, 20.657], [5.463, 2.403, 19.081], [9.16, 6.122, 20.808], [10.382, 7.82, 22.807], [5.322, 9.553, 19.367], [5.134, 7.819, 22.809], [3.882, 6.016, 20.563], [10.384, 4.32, 22.806], [8.444, 4.31, 17.183], [2.368, 2.57, 24.563], [0.631, 1.83, 14.996], [8.914, 4.318, 24.199], [6.251, 2.569, 23.1], [7.99, 4.447, 20.56], [10.06, 6.069, 24.622], [7.974, 7.801, 20.514], [6.748, 0.586, 18.922], [5.134, 4.318, 22.808], [2.409, 0.817, 22.608], [7.922, 1.112, 14.89], [0.999, 6.07, 23.096], [2.368, 9.573, 24.569], [3.661, 4.317, 24.196], [7.619, 2.572, 24.578], [7.662, 4.315, 22.615], [9.396, 0.906, 19.058], [2.832, 4.258, 20.43], [0.111, 6.043, 19.245], [7.661, 0.825, 22.615], [1.34, 2.533, 20.944], [7.66, 7.819, 22.614], [4.809, 9.569, 24.619], [3.662, 0.818, 24.194], [9.453, 7.758, 18.978], [6.248, 6.068, 23.098], [2.518, 5.734, 16.803], [3.663, 7.818, 24.197], [7.618, 9.573, 24.569], [6.493, 9.606, 21.015], [2.411, 4.321, 22.61], [1.221, 9.533, 20.849], [8.913, 7.819, 24.198], [10.062, 2.568, 24.619], [10.382, 0.819, 22.804], [5.111, 6.278, 17.085], [1.469, 4.239, 18.944], [4.809, 2.567, 24.622], [3.781, 9.561, 20.743], [1.407, 0.851, 18.92], [2.763, 0.864, 20.462], [7.619, 6.07, 24.571], [9.078, 2.599, 20.796], [9.464, 4.34, 19.159], [2.411, 7.819, 22.613], [0.998, 9.57, 23.094], [8.914, 0.819, 24.198], [6.623, 7.936, 19.037], [1.201, 3.916, 15.936], [0.105, 9.58, 19.054], [5.808, 4.974, 14.272], [0.908, 0.251, 14.034], [8.226, 1.003, 16.939], [9.828, 2.862, 17.232], [2.829, 1.063, 13.582], [8.17, 4.551, 15.238], [9.931, 9.55, 14.68], [10.202, 0.814, 12.338], [5.419, 1.573, 14.35], [5.081, 4.172, 16.198], [4.489, 4.192, 18.832], [9.894, 7.779, 15.933], [4.081, 9.036, 16.513], [4.18, 5.476, 12.905], [6.734, 2.913, 17.475], [3.344, 7.394, 16.681], [1.217, 8.31, 16.316], [4.112, 7.869, 18.915], [9.72, 9.678, 17.337], [1.488, 7.721, 18.913], [9.031, 9.562, 20.694]]}, "structure_after_r2SCAN": {"cell_angstrom": [10.5, 10.5, 30.0], "elements": "Si O O O O O O O O O Si O Si O O Si Si Si O O O O Si O O O O O Si O O Si O O O Si Si O O O O O O O O Si O Si O O Si Si Si O Si Si Si Si O O Si O O Si O O O Si O O Si O O O Hf Hf Hf O O Hf Hf O O O O Hf O O O Hf O O Hf O O O Hf O O Hf Hf Hf O Hf O O O O Hf O Hf O O O Hf Hf O O O O Hf O Hf O Hf O O O O Hf O O O O O O O Hf O O O O Hf Hf O Ca U O U Ca O O O O O O Ca O U O Ca O U O O O O O", "tags": "101111111000101100001001001001001111110001001000101111111000110011000111211211111111222211121212121221211221222221112122212122121222112111211222111111111111111111111111", "positions_angstrom": [[7.426, 4.624, 13.778], [1.604, 3.578, 8.788], [8.965, 1.591, 9.896], [0.269, 2.947, 10.971], [7.974, 5.737, 12.69], [8.074, 9.758, 10.082], [7.19, 0.522, 12.396], [3.273, 7.099, 14.44], [5.54, 9.806, 10.818], [5.848, 6.997, 9.15], [1.526, 3.075, 7.254], [8.261, 9.441, 5.523], [7.143, 1.564, 13.678], [1.726, 1.472, 7.189], [10.323, 5.848, 17.14], [1.882, 7.407, 13.661], [8.939, 3.014, 6.169], [4.393, 4.19, 7.196], [9.164, 0.213, 7.646], [5.529, 4.785, 6.138], [4.322, 1.616, 10.257], [5.599, 0.946, 6.352], [9.341, 0.075, 6.029], [0.576, 6.809, 14.407], [7.541, 5.536, 7.708], [2.897, 3.779, 6.591], [5.09, 4.283, 10.467], [0.413, 10.182, 5.767], [8.28, 0.438, 8.967], [2.032, 6.55, 12.316], [4.138, 5.215, 8.429], [7.196, 8.347, 6.155], [0.929, 5.498, 10.309], [7.37, 8.314, 12.092], [0.648, 0.313, 10.029], [10.267, 1.411, 10.842], [1.563, 9.55, 9.631], [5.741, 6.352, 11.431], [1.435, 9.415, 8.007], [3.192, 10.084, 6.119], [8.231, 4.339, 5.466], [1.745, 8.989, 13.271], [5.116, 2.912, 7.892], [6.744, 0.899, 8.682], [8.117, 6.671, 10.114], [7.1, 5.345, 6.148], [7.702, 2.66, 7.193], [7.386, 6.855, 8.651], [2.986, 9.869, 10.317], [7.171, 6.848, 5.468], [1.319, 3.937, 10.294], [4.847, 5.86, 9.822], [4.192, 3.052, 10.975], [7.48, 3.102, 13.164], [4.412, 0.005, 9.92], [7.31, 6.753, 11.573], [7.064, 9.751, 11.387], [1.708, 10.411, 6.75], [7.702, 8.119, 7.685], [9.097, 1.572, 5.378], [4.127, 2.184, 13.972], [3.567, 3.232, 15.097], [4.488, 10.1, 8.348], [6.295, 1.896, 7.49], [1.168, 8.092, 10.239], [4.463, 2.984, 12.583], [5.653, 8.899, 6.173], [4.717, 10.113, 6.739], [10.487, 3.394, 6.68], [2.697, 3.695, 11.094], [1.896, 6.73, 10.698], [3.453, 6.594, 10.334], [5.191, 6.153, 24.589], [1.713, 6.13, 20.884], [5.748, 6.229, 19.023], [6.63, 9.656, 23.062], [0.364, 2.693, 19.288], [4.54, 0.857, 18.854], [8.363, 7.55, 15.963], [8.319, 0.917, 20.509], [3.093, 7.809, 20.469], [7.523, 5.216, 18.695], [6.92, 2.72, 20.728], [6.911, 6.158, 20.946], [2.749, 6.155, 24.538], [1.38, 2.656, 23.057], [10.442, 9.655, 24.589], [5.515, 0.906, 22.771], [4.231, 2.606, 20.638], [5.79, 2.474, 19.058], [9.508, 6.213, 20.768], [10.764, 7.906, 22.774], [5.655, 9.632, 19.332], [5.516, 7.904, 22.776], [4.228, 6.103, 20.521], [10.765, 4.406, 22.773], [8.723, 4.417, 17.14], [2.749, 2.656, 24.53], [0.821, 1.771, 15.09], [9.296, 4.404, 24.166], [6.633, 2.655, 23.067], [8.316, 4.534, 20.524], [10.442, 6.155, 24.589], [8.308, 7.873, 20.47], [7.076, 0.671, 18.9], [5.515, 4.404, 22.775], [2.791, 0.903, 22.575], [8.112, 1.137, 14.838], [1.381, 6.156, 23.063], [2.75, 9.659, 24.536], [4.043, 4.403, 24.163], [8.0, 2.658, 24.545], [8.043, 4.401, 22.582], [9.739, 0.988, 19.05], [3.185, 4.338, 20.378], [0.443, 6.112, 19.211], [8.043, 0.911, 22.582], [1.697, 2.618, 20.906], [8.042, 7.905, 22.581], [5.19, 9.654, 24.586], [4.043, 0.904, 24.161], [9.78, 7.838, 18.917], [6.63, 6.154, 23.065], [2.794, 5.823, 16.793], [4.044, 7.904, 24.164], [8.0, 9.659, 24.536], [6.873, 9.687, 20.975], [2.793, 4.407, 22.576], [1.594, 9.635, 20.812], [9.295, 7.905, 24.165], [10.444, 2.654, 24.586], [10.764, 0.905, 22.771], [5.385, 6.352, 17.046], [1.8, 4.297, 18.889], [5.191, 2.653, 24.589], [4.151, 9.641, 20.73], [1.736, 0.926, 18.883], [3.112, 0.941, 20.429], [8.0, 6.156, 24.538], [9.423, 2.679, 20.785], [9.787, 4.417, 19.148], [2.793, 7.905, 22.58], [1.38, 9.655, 23.061], [9.296, 0.905, 24.165], [6.949, 8.023, 19.005], [1.53, 3.876, 16.084], [0.435, 9.671, 19.032], [5.913, 4.988, 14.2], [1.035, 0.273, 13.998], [8.538, 1.115, 16.872], [10.108, 2.953, 17.221], [2.996, 1.033, 13.68], [8.262, 4.613, 15.229], [10.076, 9.582, 14.732], [10.303, 0.85, 12.364], [5.597, 1.603, 14.358], [5.355, 4.226, 16.167], [4.805, 4.267, 18.812], [10.125, 7.849, 16.005], [4.36, 9.11, 16.438], [4.265, 5.498, 12.839], [7.052, 3.002, 17.484], [3.6, 7.489, 16.627], [1.48, 8.441, 16.3], [4.428, 7.966, 18.867], [9.997, 9.795, 17.353], [1.804, 7.816, 18.887], [9.412, 9.632, 20.648]]}, "run_times": ["melt and quench of 2 cells with the learned potential PET-MAD, 64 runs (168 atoms): 3,967 to 7,503 s each on 4 vCPUs (AMD EPYC).", "r²SCAN relaxation, 128 runs (168 atoms): 435 to 2,648 s each on 16 vCPUs (AMD EPYC, Intel Xeon).", "HSE06 single point, 4 runs (168 atoms): 721 to 2,052 s each on 16 vCPUs (AMD EPYC, Intel Xeon)."]}